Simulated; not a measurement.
{"formula": "La7ZnCl12", "space_group": "R-3", "property": "relaxed structure and formation energy", "method": {"name": "r²SCAN+rVV10", "program": "dft"}, "notes": ["The hull is built from a list of measured and predicted phases of these elements, in the same method. Most of those were relaxed by a learned potential and then loosely by DFT, which in a few left the potential's cell as it was.", "A label such as La1 counts that element's sites, in the structure's order.", "The formation energy is relative to double hcp La, hcp Zn and Cl₂ molecules.", "Our list of phases has no other structure of this formula, so none was compared.", "Its gap is called direct or indirect in the zone of the magnetic cell, which is twice as large as the crystal's primitive cell and folds its bands.", "r²SCAN+rVV10 can choose the wrong magnetic order, or give one to a crystal that really has none."], "caution": "Some of these results are doubtful; see the notes after them.", "values": {"formation_energy_eV_per_atom": -2.271, "energy_above_hull_meV_per_atom": 76, "cohesive_energy_eV_per_atom": 4.62, "band_gap_eV": 0.17, "gap_is_direct": false, "least_direct_gap_eV": 0.23, "density_g_per_cm3": 4.04, "volume_Å3_per_atom": 30.09, "magnetic_order": "antiferromagnetic", "kind_of_order_is_decided_in_this_method": true, "net_moment_μB_per_formula_unit": 0.0, "dimensions_of_bonding": 3, "is_polar": false, "nearest_neighbours_Å": {"La–Cl": 2.88, "La–Zn": 2.99}, "neighbours": {"La1": "6 Cl at 2.96 Å and 6 La at 3.53 Å", "La2": "5 Cl at 2.88 to 2.95 Å, 1 Zn at 2.99 Å and 1 La at 3.53 Å [1 more Cl at 3.77 Å]", "Zn": "6 La at 2.99 Å [octahedron]", "Cl1": "3 La (1 at 2.88, 1 at 2.92 and 1 at 2.95 Å)", "Cl2": "3 La (2 at 2.91 and 1 at 2.96 Å)"}, "lowest_mixture_of_other_formulas": [{"formula": "LaCl3", "space_group": "P6_3/m", "share_of_atoms": 0.5, "formation_energy_eV_per_atom": -2.871, "structure_is_from": "the Materials Project"}, {"formula": "La3ZnCl3", "space_group": "Pnma", "share_of_atoms": 0.35, "formation_energy_eV_per_atom": -1.768, "structure_is_by_analogy": true}, {"formula": "LaCl", "space_group": "P6_3/mmc", "share_of_atoms": 0.15, "formation_energy_eV_per_atom": -1.954, "structure_is_by_analogy": true}], "energy_above_that_mixture_meV_per_atom": 76}, "structure": {"cell": {"a": 15.592, "c": 8.576}, "sites": [["La", "3a", 0, 0, 0], ["La", "18f", 0.0409, 0.1725, 0.2979], ["Zn", "3b", 0, 0, 0.5], ["Cl", "18f", 0.0416, 0.5895, 0.1584], ["Cl", "18f", 0.0457, 0.1914, 0.8594]], "relaxed_in": "r²SCAN+rVV10", "before_relaxation": {"source": "a calculated one from the Alexandria database", "space_group": "R-3", "cell": {"a": 15.578, "c": 9.223}, "sites": [["La", "3a", 0, 0, 0], ["La", "18f", 0.0375, 0.1706, 0.3117], ["Zn", "3b", 0, 0, 0.5], ["Cl", "18f", 0.0373, 0.5794, 0.1624], ["Cl", "18f", 0.0411, 0.1828, 0.8463]]}}, "notes_on_the_results": {"notes": ["DFT reaches this structure both by itself and after a learned potential has taken the relaxation's first steps. No distortion of lower symmetry was looked for, except any that an order of spins or orbitals brings, so the crystal may be unstable against one.", "Through its 6 Cl, La1 shares edges with 6 La. Through its 5 Cl, La2 shares edges with 2 La, and corners with 6 La (La–Cl–La 93 to 161°). That count leaves out Zn.", "In r²SCAN+rVV10, a gap as narrow as this crystal's is often half the real one, or less."], "on_the_method": {"known_error": "On compounds with a large volume per atom in our tests, it missed measured formation enthalpies by 0.06 eV per atom and volumes by 1.7% on average. Its competing phases and elements may have used any of our builds. Put on one zero, their energies agreed within 0.13 meV per atom in nine of ten, but about one magnetic run in fifty ended in another state."}}, "run_times": {"relaxation_and_ground_state": ["The learned potential PET-MAD, first guess at the structure, which DFT may not use (20 atoms): 10 s on 4 vCPUs (Intel Xeon).", "r²SCAN+rVV10 single point, 17 runs (spin-polarised): from 8 s (20 atoms, 3×3×3 k-mesh) to 2.0 min (40 atoms, 108 k-points) on 16 vCPUs (Intel Xeon), summing to 9.7 min.", "r²SCAN+rVV10 single point (20 atoms, 32 k-points, light settings): 18 s on 4 vCPUs (Intel Xeon).", "r²SCAN+rVV10 relaxation, 6 runs (spin-polarised): from 19 s (20 atoms, 80 k-points, 2 steps) to 3.3 min (40 atoms, 18 k-points, 9 steps) on 16 vCPUs (Intel Xeon), summing to 7.7 min.", "r²SCAN+rVV10 single point with band energies, 2 runs (40 atoms, 108 k-points, spin-polarised): 5.2 min (bands at 88 k-points) and 8.6 min (bands at 73 k-points) on 16 vCPUs (Intel Xeon).", "Together these used 8.3 vCPU-hours."]}}